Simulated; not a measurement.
{"title": "HF replacing Cl on (*N)₂(*NH)SiCl, on β-Si₃N₄(0001) with 6.0 Cl and 6.0 NH per nm²", "sort": "exchange of an end group", "process": "chemical etching, by neutral molecules or atoms in a vacuum, with no ions, light or solvent", "equation": "(*N)₂(*NH)SiCl + HF(g) → (*N)₂(*NH)SiF + HCl(g)", "notation": "A star marks an atom that is bound to the rest of the solid, a dot a dangling bond, and (g) one molecule or atom in the gas.", "surface": "β-Si₃N₄(0001) with 6.0 Cl and 6.0 NH per nm².", "molecules": ["HF, hydrogen fluoride"], "series": [{"series": "A molecule breaks one of a surface atom's bonds (the proton's relay: none; the surface: β-Si₃N₄(0001) with 6.0 Cl and 6.0 NH per nm²; the site: 1; the bond: to Cl; the atom's end groups: Cl; the atom's bonds to the solid: 3)", "what_changes": "the etchant", "here": "HF"}, {"series": "A molecule breaks one of a surface atom's bonds (the etchant: HF; the surface: β-Si₃N₄(0001) with 6.0 Cl and 6.0 NH per nm²; the site: 1; the bond: to Cl; the atom's end groups: Cl; the atom's bonds to the solid: 3)", "what_changes": "the proton's relay", "here": "none"}, {"series": "A molecule breaks one of a surface atom's bonds (the etchant: HF; the proton's relay: none; the atom's end groups: Cl; the atom's bonds to the solid: 3; the kind of bond: an end group's)", "what_changes": "the surface and its site", "here": "β-Si₃N₄(0001) with 6.0 Cl and 6.0 NH per nm²; site 1; (*N)₂(*NH)SiCl; bond to Cl"}], "method": {"slab": "The slab was cut from the bulk crystal, with five atomic planes. Its lowest layers are held at the bulk's places, and their cut bonds are capped with H. Its top was annealed with the learned potential PET-MAD-S 1.6, and r²SCAN+rVV10 then chose among several forms. For this record DFT relaxed all but the 60 held atoms of the slab's 141 (Si₄₅N₆₀H₂₇Cl₉), in a periodic cell of 13.16 by 13.16 Å at 120° (1.50 nm²) that is 25 Å high. The cell's sides and the held atoms' places were set beforehand, with our DFT code, another plane-wave PAW code.", "dft": "Plane-wave PAW DFT in VASP 6.6.1, with a cutoff of 500 eV, the Γ point alone, Gaussian smearing of 0.01 eV and a dipole correction. Each gas is one molecule in a box, at the same cutoff. The PAW datasets are VASP's Cl_h, F_GW_new, H_GW, N_GW_new and Si, whose projectors are applied in real space on slabs. Structures were converged on r²SCAN+rVV10's own forces, to 0.03 eV/Å unless a doubt says otherwise, by our optimiser, in which a learned potential only chooses the next point. Each energy is then a single point from a fresh start, with its total moment held at a whole number. Where a closed shell on a slab had orbitals that polarise easily, or a narrow gap, a start with opposed moments was tried too, and a triplet if that won, if the gap was narrow or, in r²SCAN+rVV10, if one atom had filled and empty levels close together. A molecule with a small gap was tried at other total moments. Other methods began from r²SCAN+rVV10's moments, and on a slab kept an open shell's total. The lowest state is given, and that search can miss a lower one. The values in HSE06-D3(BJ), rev-vdW-DF2 and RPBE are such single points on r²SCAN+rVV10's structures, and not those methods' own minima or saddles. RPBE has no dispersion term, so can put a state that dispersion binds, as it does a large adsorbed molecule, far too high. Short launches in RPBE start each run, seed its spins, and print the charges of r²SCAN+rVV10's orbitals, which they then hold still. Their energies and forces, of which VASP can warn, aren't used. HSE06's exact exchange is on VASP's coarser grid (PRECFOCK = Fast), which by an estimate puts about 1% of such cases off by 0.02 to 0.05 eV, or over 10% of a small value.", "search": "Paths were searched with the potential PET-MAD (PET-MAD-S 1.6, learned from r²SCAN without spin), with D3(BJ) added. From 1 choice of reacting atoms it relaxed 96 poses with the bonds half made, tried to climb from 2 of them to saddles, and drove the bonds from 10 other starts, and found 12 paths, repeats included. 4 of the lowest paths were then tried in DFT. The record gives one that runs downhill from the gas if there is one, and otherwise the lowest, preferring those without side reactions. Each saddle has a negative curvature in DFT, and was followed down on both sides. A lower path, or another reaction altogether, may exist. Any barrier between the gas and the path's start wasn't searched for in DFT. Beside those counts, a second search from 23 new starts, with another learned potential, offered DFT two further paths. The path that is given came from it. The lowest product was also sought by a second search, from new starts.", "clusters": "A value “on a cluster” is the slab's in HSE06-D3(BJ), plus the named method's less HSE06-D3(BJ)'s on H7ClFN3Si, which is cut from each structure around the reacting atoms, with H on its 5 cut bonds. A gas is its own cluster. Those runs are PySCF's, all-electron and scalar-relativistic (X2C), with density fitting and no counterpoise correction. The functionals are in x2c-TZVPPall with added diffuse functions, and the VV10 and rVV10 terms are evaluated on densities that were converged without them. CCSD(T) is on restricted Hartree–Fock orbitals in x2c-TZVPPall, with a frozen core, and without the empty natural orbitals that MP2 and HSE06 hardly fill. MP2 adds those orbitals and the step to x2c-QZVPPall with diffuse functions, without extrapolating. Whatever the cluster leaves out, such as most of a molecule's binding by dispersion, stays the hybrid's. As a test of the cut, the change from r²SCAN+rVV10 to HSE06-D3(BJ) in the barrier differs by 0.03 eV between cluster and slab, or 2% of that value. In six steps of deposition, ωB97M-V's values on a cluster lay a mean 0.07 eV (6%) from its values on the whole slab in our DFT code, mostly binding more, and 0.19 eV (25%) for one adsorption.", "zero_point_terms": "They are harmonic, from the vibrations of 8 atoms at and around the reacting bonds, with all the others held. DFT's are from central differences of 0.03 Å, which soften the turning of an X–H, so that a free H₂'s or HF's reads up to about 200i cm⁻¹. "}, "known_errors": ["Where 17 saddles from the same search were set against experiments, mostly for small molecules on silicon and metals, r²SCAN+rVV10's energy from the gas was off by 0.38 eV on average (70% of their mean size), and too low in 16. Against seven measured activation energies of eliminations from silanes, halodisilanes and germanes in the gas, r²SCAN+rVV10 with zero-point terms was off by 0.18 eV on average (8%), and missed our mark on the changes between like reactions (0.28 eV off, or about 100% of their mean size). On those molecules ωB97M-V (7%) and CCSD(T) (5%) met our marks. The highest step of one atom's removal didn't predict the measured activation energies of eight whole etches of Si and SiO₂, and missed our mark. Three of those, all by halogens or their atoms, had a stage for which no path to a stable product was found, and the other five were off by 0.8 eV on average (about 80%). These checks, and any counts of repeated searches, are from calculations in our DFT code, another code. The quickest 26 of 28 steps that were searched afresh in both codes had the same sort of outcome, though in one a search found only a part of the path. Their r²SCAN+rVV10 barriers and other energies differed by a mean 0.018 eV (under 2%), and by at most 0.05 eV but for two reaction energies (0.13 and 0.28 eV), whose searches probably found different products. The other 2 weren't compared.", "In a random 44 steps with a whole barrier, a harder search from another seed moved that by a mean 0.04 eV (3%), and lowered no highest saddle by over 0.05 eV, but in two it found only a barrier 0.3 or 0.5 eV (5 or 48%) higher. Of eight with a partial or stray path, it lowered one by 1.05 eV (75% of those barriers' mean). Of 11 with no barrier, it gave a saddle in one. ", "Energies are electronic ones, extrapolated to no smearing, with no zero-point, thermal or entropy terms and no spin–orbit coupling. They hold for this slab and coverage, and the slab's size wasn't varied for this case."], "reacting_bonds": {"mechanism_searched": "The reacting Si atom gains F, and the Cl atom from which it parts gains H.", "site_and_mechanism": "directly", "bonds_to_form": ["Si85–F142", "Cl133–H143"], "bonds_to_break": ["F142–H143", "Si85–Cl133"]}, "outcome": "One saddle was found on the path.", "values": [{"quantity": "barrier", "definition": "The energy of the saddle less that of the path's start.", "eV": {"r²SCAN+rVV10": 1.63, "CCSD(T) on a cluster": 1.96, "HSE06-D3(BJ)": 1.8, "rev-vdW-DF2": 1.53, "RPBE": 1.82, "ωB97M-V on a cluster": 1.79}, "agreement": "The slab's 3 methods with dispersion span 0.27 eV, or 17% of r²SCAN+rVV10's value.", "zero_point_term_to_add_eV": {"r²SCAN+rVV10": -0.02}}, {"quantity": "saddle's energy from the gas", "definition": "The energy of the saddle less that of the reactants apart. It's negative where the saddle lies below the gas's level.", "eV": {"r²SCAN+rVV10": 1.43, "CCSD(T) on a cluster": 1.83, "HSE06-D3(BJ)": 1.63, "rev-vdW-DF2": 1.36, "RPBE": 1.82, "ωB97M-V on a cluster": 1.64}, "agreement": "The slab's 3 methods with dispersion agree on the sign, and span 0.27 eV, or 19% of r²SCAN+rVV10's value. RPBE, without dispersion, has the same sign as r²SCAN+rVV10.", "zero_point_term_to_add_eV": {"r²SCAN+rVV10": 0.02}}, {"quantity": "reverse barrier", "definition": "The energy of the saddle less that of the path's end.", "eV": {"r²SCAN+rVV10": 2.28, "CCSD(T) on a cluster": 2.61, "HSE06-D3(BJ)": 2.33, "rev-vdW-DF2": 2.1, "RPBE": 2.5, "ωB97M-V on a cluster": 2.4}, "agreement": "The slab's 3 methods with dispersion span 0.23 eV, or 10% of r²SCAN+rVV10's value.", "zero_point_term_to_add_eV": {"r²SCAN+rVV10": 0.02}}, {"quantity": "adsorption energy", "definition": "The energy of the path's start less that of the reactants apart. It's negative where the gas binds, before it reacts. Only places near the reacting sites were searched.", "eV": {"r²SCAN+rVV10": -0.2, "CCSD(T) on a cluster": -0.13, "HSE06-D3(BJ)": -0.17, "rev-vdW-DF2": -0.17, "RPBE": 0.0, "ωB97M-V on a cluster": -0.15}, "agreement": "The slab's 3 methods with dispersion agree on the sign, and span 0.03 eV, or 15% of r²SCAN+rVV10's value.", "zero_point_term_to_add_eV": {"r²SCAN+rVV10": 0.04}}, {"quantity": "reaction energy", "definition": "The energy of the products apart less that of the reactants apart. It's negative where the step releases energy. The surface after was relaxed from this path's end, and may not be in its lowest form.", "eV": {"r²SCAN+rVV10": -0.63, "CCSD(T) on a cluster": -0.56, "HSE06-D3(BJ)": -0.46, "rev-vdW-DF2": -0.54, "RPBE": -0.74, "ωB97M-V on a cluster": -0.53}, "agreement": "The slab's 3 methods with dispersion agree on the sign, and span 0.17 eV, or 27% of r²SCAN+rVV10's value. RPBE, without dispersion, has the same sign as r²SCAN+rVV10.", "zero_point_term_to_add_eV": {"r²SCAN+rVV10": -0.03}}, {"quantity": "reaction energy before anything leaves", "definition": "The energy of the path's end less that of the reactants apart.", "eV": {"r²SCAN+rVV10": -0.85, "CCSD(T) on a cluster": -0.79, "HSE06-D3(BJ)": -0.7, "rev-vdW-DF2": -0.74, "RPBE": -0.68, "ωB97M-V on a cluster": -0.76}, "agreement": "The slab's 3 methods with dispersion agree on the sign, and span 0.15 eV, or 18% of r²SCAN+rVV10's value. RPBE, without dispersion, has the same sign as r²SCAN+rVV10.", "zero_point_term_to_add_eV": {"r²SCAN+rVV10": 0.0}}, {"quantity": "desorption energy of what leaves", "definition": "The energy of the products apart less that of the path's end. It includes the surface's relaxation afterwards, and no barrier to it was searched for.", "eV": {"r²SCAN+rVV10": 0.22, "CCSD(T) on a cluster": 0.22, "HSE06-D3(BJ)": 0.24, "rev-vdW-DF2": 0.2, "RPBE": -0.06, "ωB97M-V on a cluster": 0.23}, "agreement": "The slab's 3 methods with dispersion agree on the sign, and span 0.04 eV, or 18% of r²SCAN+rVV10's value. RPBE, without dispersion, has the opposite sign to r²SCAN+rVV10.", "zero_point_term_to_add_eV": {"r²SCAN+rVV10": -0.03}}], "rate_constants": {"about": "log₁₀ of rates in s⁻¹ over one saddle at one site, by harmonic transition-state theory. Each takes its method's energies, and r²SCAN+rVV10's quantum vibrations of the atoms that the zero-point terms cover, with those under 50 cm⁻¹ raised to that. The spread is that of the methods with dispersion. It isn't the whole error, since tunnelling, other paths, anharmonic motion and the other atoms' entropy are left out. None is given where a barrier is too low for the theory, or from a molecule that the method binds by under 3kT. They haven't been checked against measurements, and aren't rates of growth or etching.", "tables": [{"of": "From the gas over the saddle. It's for a free site and an ideal gas at 1 Torr, and holds while adsorbed molecules mostly desorb again. None is given where they would mostly fill the site.", "rates": [{"celsius": 25, "log10_per_second": {"r²SCAN+rVV10": -21.6, "CCSD(T) on a cluster": -28.3, "HSE06-D3(BJ)": -25.0, "rev-vdW-DF2": -20.5, "RPBE": -28.2, "ωB97M-V on a cluster": -25.1}, "spread_in_decades": 7.8}, {"celsius": 250, "log10_per_second": {"r²SCAN+rVV10": -11.2, "CCSD(T) on a cluster": -15.1, "HSE06-D3(BJ)": -13.2, "rev-vdW-DF2": -10.6, "RPBE": -15.0, "ωB97M-V on a cluster": -13.2}, "spread_in_decades": 4.5}, {"celsius": 600, "log10_per_second": {"r²SCAN+rVV10": -5.6, "CCSD(T) on a cluster": -7.9, "HSE06-D3(BJ)": -6.8, "rev-vdW-DF2": -5.3, "RPBE": -7.9, "ωB97M-V on a cluster": -6.8}, "spread_in_decades": 2.6}]}, {"of": "From the path's start over the saddle. The molecule can desorb instead, so this doesn't rank gases by how readily they react.", "rates": [{"celsius": 25, "log10_per_second": {"r²SCAN+rVV10": -15.7, "CCSD(T) on a cluster": -21.4, "HSE06-D3(BJ)": -18.7, "rev-vdW-DF2": -14.2, "RPBE": null, "ωB97M-V on a cluster": -18.5}, "spread_in_decades": 7.2}, {"celsius": 250, "log10_per_second": {"r²SCAN+rVV10": -4.3, "CCSD(T) on a cluster": null, "HSE06-D3(BJ)": null, "rev-vdW-DF2": null, "RPBE": null, "ωB97M-V on a cluster": null}}]}, {"of": "Backwards from the path's end over the saddle. The molecule can desorb instead, so this doesn't rank gases by how readily they react.", "rates": [{"celsius": 25, "log10_per_second": {"r²SCAN+rVV10": -27.5, "CCSD(T) on a cluster": -33.2, "HSE06-D3(BJ)": -28.5, "rev-vdW-DF2": -24.5, "RPBE": null, "ωB97M-V on a cluster": -29.6}, "spread_in_decades": 8.7}, {"celsius": 250, "log10_per_second": {"r²SCAN+rVV10": -11.0, "CCSD(T) on a cluster": -14.2, "HSE06-D3(BJ)": -11.5, "rev-vdW-DF2": -9.3, "RPBE": null, "ωB97M-V on a cluster": -12.2}, "spread_in_decades": 4.9}]}]}, "notes": ["A separate search over sites and conformers found no product of this equation alone that lies more than 0.05 eV below this path's."], "states": {"about": "All of these are r²SCAN+rVV10's, unless a key names another method. An atom's number is its place in the cell, and a bonded neighbour is any atom within about 1.3 times the sum of the covalent radii, which at a saddle can be a mere contact. Energies count from the surface before the step, with any arriving gas far away. An imaginary wavenumber is from DFT's curvature along a direction that the optimiser's model gave, so its size is roughly a lower limit. Stiff vibrations are the harmonic ones above 1300 cm⁻¹, of the atoms around the reacting bonds alone. A slab's gap and edges are those of the whole thin slab at its k-points, surface states and underside included, so they aren't the material's own. Where a molecule has no bound empty level, its LUMO is a state of its box. The dipole is the whole cell's, and is positive where its positive end is on top. Bader's charges are from VASP's smooth valence density, in basins that critic2 found, and in tests lay up to 0.23 e from those of our DFT code (about 6% of Si's, and 10% of H's). ", "in_order": [{"state": "the surface before the step", "is": "a minimum", "lengths_Å": {"Si85–Cl133": 2.07}, "stiff_vibrations_per_cm": [3522], "bonded_neighbours_Å": {"Si85": "N99 1.69, N94 1.71, N79 1.73, Cl133 2.07", "Cl133": "Si85 2.07"}, "bader_charges_e": {"Si85": 3.06, "Cl133": -0.76}, "gap_eV": {"r²SCAN+rVV10": 4.57, "HSE06-D3(BJ)": 4.97}, "band_edges_from_the_vacuum_eV": {"r²SCAN+rVV10": {"highest_filled": -6.42, "lowest_empty": -1.85}, "HSE06-D3(BJ)": {"highest_filled": -7.06, "lowest_empty": -2.09}}, "dipole_e_Å": -1.08}, {"state": "the arriving gas", "is": "a molecule of HF", "lengths_Å": {"F142–H143": 0.92}, "stiff_vibrations_per_cm": [4055], "bonded_neighbours_Å": {"F142": "H143 0.92", "H143": "F142 0.92"}, "bader_charges_e": {"F142": -0.77, "H143": 0.77}, "homo_lumo_gap_eV": {"r²SCAN+rVV10": 9.72, "HSE06-D3(BJ)": 10.73}}, {"state": "the path's start", "is": "a minimum", "energy_eV": -0.2, "lengths_Å": {"Si85–F142": 4.14, "Cl133–H143": 2.27, "F142–H143": 0.93, "Si85–Cl133": 2.09}, "stiff_vibrations_per_cm": [3502, 3846], "bonded_neighbours_Å": {"Si85": "N99 1.69, N94 1.70, N79 1.72, Cl133 2.09", "Cl133": "Si85 2.09", "F142": "H143 0.93", "H143": "F142 0.93"}, "bader_charges_e": {"Si85": 3.06, "Cl133": -0.76, "F142": -0.8, "H143": 0.77, "sum over the atoms from the gas": -0.03}, "gap_eV": {"r²SCAN+rVV10": 4.58, "HSE06-D3(BJ)": 4.99}, "dipole_e_Å": -1.29}, {"state": "the saddle", "is": "a saddle", "energy_eV": 1.43, "lengths_Å": {"Si85–F142": 2.12, "Cl133–H143": 1.68, "F142–H143": 1.02, "Si85–Cl133": 2.89}, "angles_deg": {"H143–F142–Si85": 96, "Cl133–Si85–F142": 60, "F142–H143–Cl133": 147, "Si85–Cl133–H143": 58}, "imaginary_wavenumber_per_cm": 211, "stiff_vibrations_per_cm": [2363, 3525], "bonded_neighbours_Å": {"Si85": "N99 1.67, N94 1.69, N79 1.73, F142 2.12", "Cl133": "H143 1.68", "F142": "H143 1.02, Si85 2.12", "H143": "F142 1.02, Cl133 1.68"}, "bader_charges_e": {"Si85": 2.96, "Cl133": -0.65, "F142": -0.81, "H143": 0.7}, "gap_eV": {"r²SCAN+rVV10": 3.2, "HSE06-D3(BJ)": 4.11}, "dipole_e_Å": -1.17}, {"state": "the path's end", "is": "a minimum", "energy_eV": -0.85, "lengths_Å": {"Si85–F142": 1.6, "Cl133–H143": 1.28, "F142–H143": 2.0, "Si85–Cl133": 4.68}, "stiff_vibrations_per_cm": [2919, 3521], "bonded_neighbours_Å": {"Si85": "F142 1.60, N99 1.68, N94 1.70, N79 1.71", "Cl133": "H143 1.28", "F142": "Si85 1.60", "H143": "Cl133 1.28"}, "bader_charges_e": {"Si85": 3.15, "Cl133": -0.33, "F142": -0.86, "H143": 0.34}, "gap_eV": {"r²SCAN+rVV10": 4.6, "HSE06-D3(BJ)": 4.98}, "dipole_e_Å": -1.17}, {"state": "the surface after the step", "is": "a minimum", "lengths_Å": {"Si85–F142": 1.6}, "stiff_vibrations_per_cm": [3519], "bonded_neighbours_Å": {"Si85": "F142 1.60, N99 1.69, N94 1.71, N79 1.72", "F142": "Si85 1.60"}, "bader_charges_e": {"Si85": 3.16, "F142": -0.86}, "gap_eV": {"r²SCAN+rVV10": 4.6, "HSE06-D3(BJ)": 4.97}, "band_edges_from_the_vacuum_eV": {"r²SCAN+rVV10": {"highest_filled": -6.41, "lowest_empty": -1.82}, "HSE06-D3(BJ)": {"highest_filled": -7.06, "lowest_empty": -2.09}}, "dipole_e_Å": -1.08}, {"state": "the leaving gas", "is": "a molecule of HCl", "lengths_Å": {"Cl133–H143": 1.28}, "stiff_vibrations_per_cm": [2973], "bonded_neighbours_Å": {"Cl133": "H143 1.28", "H143": "Cl133 1.28"}, "bader_charges_e": {"Cl133": -0.3, "H143": 0.3}, "homo_lumo_gap_eV": {"r²SCAN+rVV10": 7.8, "HSE06-D3(BJ)": 8.31}}]}, "structures": {"about": "Positions in Å of the reacting groups and the atoms that hold them, with the vacuum along +z. The minima and saddles are r²SCAN+rVV10's. The slab is periodic in its plane, so two bonded atoms may be printed a cell apart.", "the path's start": "N79 1.98 1.38 11.55; Si85 1.53 2.23 12.98; N94 2.19 3.80 13.06; N99 -0.14 2.39 12.93; Cl133 2.06 1.34 14.79; F142 -0.17 2.54 16.74; H143 0.55 2.21 16.25", "the saddle": "N79 1.98 1.40 11.59; Si85 1.49 2.26 13.02; N94 2.21 3.78 13.13; N99 -0.17 2.38 12.90; Cl133 3.17 0.91 14.96; F142 0.94 2.23 15.07; H143 1.76 1.72 15.39", "the path's end": "N79 1.99 1.39 11.52; Si85 1.54 2.22 12.95; N94 2.19 3.79 13.09; N99 -0.14 2.38 12.92; Cl133 3.73 0.39 16.66; F142 2.00 1.41 14.26; H143 2.78 0.99 16.04"}, "notes_on_the_results": {"doubts": ["The crystal's own narrow channels run straight through the slab, to its held back. Its lowest empty level lies at its back."]}, "run_times": ["search for the step's paths with the learned potential PET-MAD and D3(BJ) (143 atoms): 1,612 s on 16 vCPUs (AMD EPYC).", "starts for a second search with the learned potential PET-MAD and D3(BJ) (143 atoms): 558 s on 8 vCPUs (AMD EPYC).", "searches for saddles and their ends with a learned potential, and not DFT (143 atoms): 112 s on one shared H100.", "single points on a second search's paths with the learned potential PET-MAD and D3(BJ) (143 atoms): 129 s on 4 vCPUs (AMD EPYC).", "search for the lowest product with the learned potential PET-MAD and D3(BJ) (143 atoms): 372 s on 16 vCPUs (AMD EPYC).", "first guesses at the step's saddles with the learned potential PET-MAD and D3(BJ) (143 atoms): 495 s on 16 vCPUs (AMD EPYC).", "relaxations with a learned potential, and not DFT (141 atoms): 21 s on one shared H100.", "checks of the proposed structures with the learned potential PET-MAD and D3(BJ) (143 atoms): 55 s on 8 vCPUs (AMD EPYC).", "single points of a molecule or a capped cluster in HSE06-D3(BJ), ωB97M-V, r²SCAN+rVV10, in a triple-zeta basis, in PySCF, 7 runs (2 to 13 atoms): 6 to 80 s each on 8 vCPUs (AMD EPYC, Intel Xeon).", "CCSD(T) of a molecule or a capped cluster in a triple-zeta basis, with MP2 in a quadruple-zeta one, in PySCF, 7 runs (2 to 13 atoms): 6 to 165 s each on 8 vCPUs (AMD EPYC, Intel Xeon)."]}